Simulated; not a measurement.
{"formula": "Sr7GeN6", "space_group": "Pbcn", "property": "point defect", "of": {"defect": "interstitial Ge"}, "method": {"name": "r²SCAN supercell at one k-point, searched from several starting structures in PBEsol, relaxed in VASP, given its energies by single points in our DFT code, corrected for its size, and set against HSE06's band edges", "program": "VASP 6.6.1 for the supercells' structures, with our DFT code for their energies, our DFT code for the band edges and the permittivity, and pydefect 0.10.1 for the correction", "known_error": "This sort of defect wasn't checked systematically, but donors' levels deeper than 0.1 eV were 0.4 eV from measured ones on average, and anion vacancies' 0.6 eV; formation energies were 0.5 eV off for Schottky and Frenkel pairs, nearly all in halides, and a like calculation of neutral oxygen vacancies was 0.8 eV off. All those tests but the oxygen vacancies' had VASP's energies for the supercells, and not our DFT code's. The cells weren't relaxed again in our DFT code, which would usually change the energies only slightly. A capture's relaxation and emission peak are more sensitive to that."}, "notes": ["Charges from +4 to −2 were calculated, in a supercell of 112 atoms whose images lie 13.1 Å apart. There, at one mean-value k-point, away from Γ, VASP relaxed 27 defect structures with PBEsol, and then, with r²SCAN, the best at each charge that the defect held. A relaxation stops, often at its first step in the second functional, once it is predicted to gain under 4 meV more in the first or 8 meV in the second, and that gain is counted. One that runs out of steps may have up to 50 meV left. The size correction (after Kumagai and Oba) uses a static permittivity of 17 to 20 by axis.", "Aligned by the mean electrostatic potential, HSE06's valence-band top lies 0.53 eV below r²SCAN's, and its conduction-band bottom 0.03 eV below r²SCAN's, whose gap is 1.65 eV with the supercell's settings. Unless it is said below, a deep level stays put while those edges move, so its depth changes by that edge's shift.", "The remaining notes are on the crystal's structure and ground state.", "The gap in r²SCAN is typically 20 to 30% too narrow, by our tests."], "caution": "Some of these results are doubtful; see the notes after them.", "structure": {"cell": {"a": 11.555, "b": 6.565, "c": 13.832}, "sites": [["Sr", "4c", 0, 0.0624, 0.25], ["Sr", "8d", 0.0383, 0.2367, 0.5211], ["Sr", "8d", 0.205, 0.3914, 0.1228], ["Sr", "8d", 0.2253, 0.3555, 0.8741], ["Ge", "4c", 0, 0.5725, 0.25], ["N", "8d", 0.0448, 0.4043, 0.3559], ["N", "8d", 0.1264, 0.2572, 0.7091], ["N", "8d", 0.1661, 0.0945, 0.9975]], "relaxed_in": "r²SCAN", "starting_structure": "a measured one from the Crystallography Open Database"}, "values": {"host_band_gap_eV": 2.15, "stable_charges": null, "transition_levels": [{"charges": "+4/+2", "above_valence_band_eV": 0.54, "below_conduction_band_eV": 1.61}, {"charges": "+2/+1", "above_valence_band_eV": 1.34, "below_conduction_band_eV": 0.81}, {"charges": "+1/0", "above_valence_band_eV": null, "below_conduction_band_eV": null}, {"charges": "0/-1", "above_valence_band_eV": null, "below_conduction_band_eV": null}, {"charges": "-1/-2", "above_valence_band_eV": 2.08, "below_conduction_band_eV": 0.07}], "formation_energy_with_fermi_level_at_valence_band_top_eV": {"+4": -0.75, "+3": 0.32, "+2": 0.33, "+1": 1.68, "0": null, "-1": 5.07, "-2": 7.15}, "formation_energy_with_fermi_level_in_mid_gap_eV": 2.49, "growth_for_these_energies": {"chemical_potentials_from_elements_at_0_K_eV": {"Ge": -1.08}, "in_equilibrium_with": ["solid Sr₂N from the Materials Project", "solid Sr₃GeN₃ from OQMD"]}, "unpaired_electrons": {"+4": 0, "+2": 0, "+1": 1, "0": 0, "-1": 1, "-2": 0}, "capture_of_a_carrier": {"charge_before": 1, "captures": "hole", "zero_phonon_line_eV": 1.34, "relaxation_energy_eV": 0.45, "mean_phonon_energy_meV": 50, "huang_rhys_factor": 8.9, "classical_barrier_to_nonradiative_capture_eV": 0.45, "emission_peak_if_radiative_eV": 0.9, "emission_width_at_300_K_eV": 0.41}}, "ground_state": {"method": "r²SCAN", "program": "our DFT code", "energy_above_hull_meV_per_atom": 0, "magnetic_order": "none"}, "notes_on_the_results": {"notes": ["The formation energies and levels are from single points in our DFT code with r²SCAN, at the same k-point, on the structures that VASP relaxed: the perfect cell's and the defect's at charges of +4, +3, +2, +1, 0, −1 and −2. The elements' energies are our DFT code's too, as the chemical potentials are. The structures, the spins, the orbitals that decide which states count and the relaxation that follows a capture are VASP's. So are r²SCAN's own gap and band edges above, and the energy by which the perfect crystal traps a carrier, which therefore compares only roughly with the energies here.", "The level (+4/+2) takes more than one electron at once (negative U), and there the charge +3 lies 0.53 eV higher.", "At a charge of +2, it has 2 N at 1.90 Å, and one Sr atom has moved 1.0 Å away from it. At a charge of +1, with one unpaired electron and 40% of the atoms' spin on one Ge, it has 2 N at 1.96 to 1.99 Å, and one Sr atom has moved 1.0 Å away from it. At a charge of +4, it has 3 N at 1.82 to 1.88 Å, and one Sr atom has moved 1.9 Å away from it. At a charge of −1, with one unpaired electron and 59% of the atoms' spin on one N and one Ge, it has 1 N at 1.84 Å, and one N atom has moved 1.5 Å away from it. At a charge of −2, it has 1 N at 1.90 Å, and one N atom has moved 1.5 Å away from it.", "By these energies the crystal can't form from N₂ at 1000 K and 1 bar (−1.03 eV for N), so the growth that needs the least of that gas is taken, whether or not it is the best. From its element at 0 K, whatever else that would form, it costs 1.08 eV less.", "At a charge of +1 the defect can capture a hole from the valence-band top, which frees 1.34 eV. The atoms then move, by 2.2 amu^½ Å in mass-weighted distance, and give 0.45 eV to phonons, so the emission peaks at 0.90 eV. Of that relaxation, 0.16 eV is the correction for the cell's size, mostly for the ions' polarisation beyond it. The motion and its forces are only those within the cell. By the forces that set off that motion, the phonons' mean energy is 50 meV, and so the Huang–Rhys factor is 8.9. That makes the band 0.35 eV wide at half its height in the cold, and 0.41 eV at 300 K. The two states' parabolas cross 0.45 eV up, which is the classical barrier to capture without light. Any error in HSE06's gap passes into these energies. Stiff modes rule the phonons' mean energy, so the Huang–Rhys factor is a lower bound. The hole is taken from its band's edge, though by this method it first traps itself in this crystal, by perhaps 0.23 eV, which would lower the zero-phonon line by as much. In our tests in GaN, this method's emission peaks were 0.15 to 0.9 eV too low.", "That near the conduction-band bottom, and at so high a charge, (−1/−2) may not lie in the gap at all, given the error of the correction for the cell's size.", "The closed shell at a charge of 0 came out unstable beside a stable open one, from whose structure it wasn't started. So a lower form or spin of it may have been missed, and its energy and levels aren't settled.", "These numbers aren't settled, and are only for information. The charges that came out stable are +4, +2, +1, −1 and −2. With the Fermi level at the valence-band top, the formation energy came out at 3.66 eV at a charge of 0. Counted from the valence-band top, the runs put the level (+1/−1) at 1.70 eV.", "With the Fermi level less than 0.19 eV above the valence-band top its energy is below zero, so it would form until it had pushed the Fermi level back.", "The size correction reaches 1.5 eV, so the energy at a charge of +4 is less sure. Its structure at a charge of 0 isn't described here, and may differ by bonds that are broken or made. Each charge's spin was chosen at a k-point that splits degenerate levels, and in PBEsol unless another came close there, so a higher one may be the true one. Only its likeliest places were calculated, so a lower one may have been missed. Only the nearest neighbours are listed, so longer bonds may be left out."]}, "run_times": {"this_property": ["Our DFT code, r²SCAN single point (56 atoms, 8 k-points): 30 s on 4 vCPUs (AMD EPYC).", "Our DFT code, HSE06 single point with band energies (56 atoms, 6 k-points, bands at 1 k-point): 3.9 min on 32 vCPUs (AMD EPYC).", "Our DFT code, r²SCAN single point with band energies (56 atoms, 45 k-points, bands at 4 k-points): 21 s on 16 vCPUs (AMD EPYC).", "Our DFT code, r²SCAN DFPT Γ-point phonons, permittivity and Born charges with their ground state (56 atoms, 16 k-points, further k-points of its own for the field's response): 6.5 min on 16 vCPUs (AMD EPYC).", "pydefect, finite-size charge corrections, 29 runs: 2 to 3 s each on 4 vCPUs (AMD EPYC), summing to 68 s.", "Our DFT code, r²SCAN single point, 8 runs (1 k-point): from 71 s (112 atoms) to 6.7 min (113 atoms, spin-polarised, charged cell) on 4 vCPUs (Intel Xeon), summing to 28 min.", "Its runs, timed or not, include those on the perfect crystal, and any on an element, but not those behind its hull of competing phases."]}}